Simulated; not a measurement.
{"formula": "Pd6Pt2Sb", "space_group": "Immm", "property": "optical response and colour of a metal", "method": {"name": "r²SCAN", "program": "dft", "known_error": "In our tests on 21 metals, its reflectance near 633 nm missed the measured one by 4 percentage points in the median, but by 19 to 28 in copper, TiN and AuAl₂, and in an earlier test by 38 in VN."}, "notes": ["The spectrum is that of independent particles, without local fields or spin–orbit coupling. The free electrons' damping isn't calculated, but taken as 0.1 eV. The transitions between bands are smeared by 0.1 eV, and their lifetimes, which would smooth peaks and dips, are left out.", "A reflectance is a flat surface's at normal incidence, and the colour is that of its mirror reflection in daylight. They and ε are means over polarisations. The film is free-standing and has that mean ε, and the sunlight is AM1.5G. The sphere is far smaller than the wavelength, and a value for a range is a mean over photon energy.", "The lowest plasmon is taken as the first energy at which ε₁ rises through zero with an ε₂ under 2, or under 5 if that zero is sharp."], "values": {"unscreened_plasma_energy_of_free_electrons_eV": 4.09, "least_unscreened_plasma_energy_over_polarisations_eV": 3.59, "polarisation_of_plasmon_and_onset": "along c", "lowest_plasmon_eV": null, "interband_onset_eV": null, "reflectance_percent": {"450 nm": 60, "550 nm": 63, "633 nm": 65, "650 nm": 65}, "permittivity_at_633_nm": {"ε1": -9.3, "ε2": 22}, "interband_ε2": {"0.5 eV": 109, "0.75 eV": 63, "1 eV": 51, "1.25 eV": 39, "1.5 eV": 29, "2 eV": 21, "3 eV": 12, "5 eV": 6.0}, "plasmonic_quality_−ε1/ε2_at_633_nm": 0.43, "colour_CIELAB": {"L*": 84, "a*": 0, "b*": 3, "C*": 3}, "sunlight_absorbed_by_an_opaque_piece_percent": 32, "daylight_through_a_10_nm_film_percent": 21, "width_of_hyperbolic_range_eV": 0.0, "absorption_of_a_small_sphere_in_water_um2_per_um3": {"400 to 700 nm": 16, "700 to 1350 nm": 3.8}, "mean_interband_ε2_from_800_to_2500_nm": 53}, "structure": {"cell": {"a": 4.656, "b": 7.618, "c": 8.14}, "sites": [["Pd", "4g", 0, 0.3161, 0], ["Pd", "8l", 0, 0.3203, 0.3315], ["Pt", "4i", 0, 0, 0.1684], ["Sb", "2c", 0.5, 0.5, 0]], "relaxed_in": "r²SCAN", "starting_structure": "a calculated one from the Alexandria database"}, "ground_state": {"method": "r²SCAN", "program": "dft", "energy_above_hull_meV_per_atom": 83, "magnetic_order": "none"}, "notes_on_the_results": {"notes": ["The free electrons' plasma energy is 4.09 eV (4.1 along a, 3.6 along b and 4.5 along c). The plasmon is given for light polarised along c, where the crystal conducts best. That polarisation's ε₁ first rises through zero at 9.02 eV, but with an ε₂ of 2.2 that is too damped to count as a plasmon. With such a loss a zero counts only if its width is under a fifth of its energy, and this one's width is 4.20 eV. That polarisation has no plasmon up to 24 eV.", "For light polarised along c, the ε₂ of the transitions between bands is already over 1 at 0.3 eV, the lowest energy that is looked at, so no onset is given.", "At 633 nm, depending on the polarisation, it reflects 70% along a, 61% along b and 63% along c, a contrast of 9 points.", "The absorption of a small sphere of it in water has no strong, clear peak between 0.5 and 5 eV, but rises to 83 μm² per μm³ by 5 eV. The sphere's plasmon needs ε₁ near −3.5 and a small ε₂.", "From 7.39 eV to 8 eV, the highest that is looked at, ε₁ is negative for one polarisation and positive for another, and that is the widest of several such stretches. But to count as hyperbolic it has to be larger in size than ε₂ in both, and no such range is 0.05 eV wide. Within that stretch it comes nearest at 7.99 eV, where ε is 0.30 + 3.3i along a, −0.43 + 3.2i along b and −0.67 + 2.8i along c."]}, "run_times": {"this_property": ["r²SCAN single point with independent-particle optics (9 atoms, 500 k-points, 250-point k-mesh for the optics, 166 bands, k·p interpolation between the k-points): 3.8 min on 4 vCPUs (Intel Xeon)."]}}